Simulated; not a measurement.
{"title": "Selective deposition: Ta(NtBu)(NMe₂)₃ [(tert-butylimido)tris(dimethylamido)tantalum] on a layer of the inhibitor aniline on bare Ru(0001)", "layer": {"each_molecule_binds_by": "aniline → C₆H₆N* + ½ H₂", "molecules_in_the_full_cell": 3, "molecules_per_nm2": 1.9, "note": "The layer is taken as given here, whether or not it would form and last at a process's temperature."}, "notation": "A star marks what is bound to the surface, and an inhibitor's group is written as its formula in square brackets.", "series": [{"series": "Selective deposition: Ta(NtBu)(NMe₂)₃ [(tert-butylimido)tris(dimethylamido)tantalum] on a layer of aniline on each surface", "what_changes": "the surface"}, {"series": "Selective deposition: each precursor on a layer of aniline on bare Ru(0001)", "what_changes": "the precursor"}, {"series": "Selective deposition: Ta(NtBu)(NMe₂)₃ [(tert-butylimido)tris(dimethylamido)tantalum] on a layer of each inhibitor on bare Ru(0001)", "what_changes": "the inhibitor"}], "method": {"slab": "The slab was cut from the bulk crystal, with 4 atomic layers. The lowest 2 are held at the bulk's places. Its pattern was then repeated in a wider cell. Learned potentials proposed the layer's packing. For this record DFT relaxed all but the 50 held atoms of the slab's 139 (Ru₁₀₀C₁₈H₁₈N₃), in a periodic cell of 13.49 by 13.49 Å at 120° (1.57 nm²) that is 27.5 Å high. Those atoms and that height are the full layer's.", "dft": "Plane-wave PAW DFT, with a cutoff of 510 eV (around which the plane waves fade out), a 2×2 mesh of k-points shifted from Γ by 0.5 and 0.5 of a step, Gaussian smearing of 0.2 eV and a dipole correction. Each gas is one molecule in a box, at the same cutoff. Structures were converged on r²SCAN+rVV10's own forces, to 0.05 eV/Å, or at worst 0.1, unless a doubt says otherwise, by our optimiser, in which a learned potential only chooses the next point. Each energy is then a single point with a search for lower electronic states, magnetic ones included. The values in optB88-vdW and rev-vdW-DF2 are such single points on r²SCAN+rVV10's structures, and not those methods' own minima or saddles.", "search": "The structures were proposed by the potential PET-MAD (PET-MAD-S 1.6, learned from r²SCAN without spin), with D3(BJ) added. For binding, the whole precursor was dropped on the layer from up to 32 starts, and the lowest were briefly annealed with the layer. A reaction's own start counts as bound too, unless the potential's way in to it has a hump that would hinder it. A lower start behind such a hump is noted, or listed as a reaction if it binds by over 1.8 eV. Each search's energies count from the lowest, in DFT, of a few forms of the layer alone, among them any lower one that it had itself made. These reactions were searched, unless a note says otherwise: up to three sorts with the face itself, at the roomiest places that the layer leaves, and the likeliest of a few sorts of attack on the inhibitor. For each, the precursor was lowered into the layer from up to 32 starts, held with its bonds half made, and annealed. The lowest structures were climbed to saddles, or scanned along those bonds. Where the top was low, the precursor was also drawn back out by stages, to look for a higher point on its way in. DFT then converged the best path's top and its products, but didn't follow the path between them. A saddle has a negative curvature in DFT along the reacting bonds, and may have soft unstable motions besides. Where none was reached, the top is a structure that springs held, without the springs' energy, which can lie above or below the true saddle. Where the way in has a top too, the values are for the one whose free energy at 500 K is estimated to be higher, and each rate takes whichever is higher by its own method and temperature. A second learned potential also annealed some of the best structures, and its structure is used where DFT found that clearly lower. A lower pose or path, or another reaction altogether, may exist.", "states": "All of these are r²SCAN+rVV10's, unless a key names another method. An atom's number is its place in the cell, and a bonded neighbour is any atom within about 1.3 times the sum of the covalent radii, which at a saddle can be a mere contact. Energies count from the surface before the step, with any arriving gas far away. The dipole is the whole cell's, and is positive where its positive end is on top. The room above a site is the mean distance to the inhibitors' nearest heavy atom from points 1.5, 3 and 4.5 Å above it, each counted up to 6 Å. Positions are those of the precursor and the atoms that hold it, with the vacuum along +z.", "rates": "Rates are by transition-state theory, from each named method's energies on r²SCAN+rVV10's structures, with a value for each temperature. The spread is the range of the methods' logarithms. rev-vdW-DF2 and optB88-vdW are close kin, so their agreement shows little. Gases are ideal, with their translation, rigid rotation, symmetry number and spin. Estimated vibrations come from a rule of ours, which turns a gas's rigid motions into soft vibrations and is fitted to calculated ones, so their prefactors are only typical ones. On 919 calculated states, most of them outside that fit, it misses the free energy's thermal part by 12% on average (about 13-fold in a rate at 280 °C), and by far more with bulky ligands, so it's shifted to match a like calculated state where there is one. For a bulky precursor that is bonded or reacting on an insulator's layer, that shift instead comes from fits of ours to how tightly its structure is held, made on about 4,000 calculated states. With each face left out in turn, they miss those states' thermal part by 5% on average (about threefold in a rate at 250 °C). They're less sure in the most crowded states, and at a top that is no saddle. On a conductor's layer the same fits are used, and are less sure, since they were made on insulators. They're corrected there by half of their mean miss on the clean face, for that precursor or else for others. Every site is taken to cover 0.2 nm², to match the calculated one, to ignore its neighbours and to trap each molecule that strikes it while it's empty. Desorption follows from that by detailed balance. “At once” marks a constant over kT/h, about 10¹³ s⁻¹, where this theory fails and no spread is given. A reaction's rate is how fast an unreacted site is converted for good, if that were its only reaction. A product can fall back until its by-product leaves, or until a further step uses it up, which is assumed to take a second. Only the time that a site spends unreacted is counted, so a rate can exceed that step's. An H atom that splits off an arriving molecule on a metal is assumed not to return. The rate includes the wait for a molecule, so it can't exceed the collisions, and methods that all reach that limit may still differ on the barrier. Tunnelling, other conformers and a weakly bound molecule's free gliding are left out, so the spread isn't the whole error. These are single steps on an ideal face, and not rates of growth."}, "known_errors": ["This method's transition states missed our check against measurements: r²SCAN+rVV10 put 18 of 19, mostly of small molecules on silicon and metals, lower against the gas than experiments do, and was off by 0.38 eV on average (76% of their mean size, or 3.7 decades in a rate at 250 °C), and rev-vdW-DF2 by 0.30 eV (59%). A second check judged r²SCAN+rVV10's mean errors by pass marks that we fixed beforehand. Its measurements are mostly of small molecules, and its desorptions mostly of weakly bound ones, near 200 K. The 55 free-energy barriers to desorption from metals were 22% off, mostly too high, which passes, but is no better than guessing one value for all (rev-vdW-DF2 was 30% off, mostly too low, and misses). Without Au and Ag r²SCAN+rVV10's error is 32%, which would miss. The 31 on bare oxides and graphite were 18% off, which passes (rev-vdW-DF2 was 29% off, and misses). The 20 prefactors of desorption were 1.5 decades off, mostly too high, which only just passes, but is no better than guessing one value for all. The 16 free-energy barriers to a first reaction on metals were 26% off, mostly too low, which misses (rev-vdW-DF2 was 26% off, mostly too low, and misses). The 14 free-energy barriers to a layer's decomposition on metals were 51% off, mostly too high, which misses, and is no better than guessing one value for all (rev-vdW-DF2 was 50% off, and misses). The worst was four times too high, in a perfect layer that left its fragments no free site, and 3 more layers gave no value. The 10 chances that a precursor reacts at a collision were 4.2 decades off, too high in 8, which misses, and is no better than guessing one value for all (rev-vdW-DF2 was 4.0 decades off, too high in 8, and misses). About half of those references are our estimates from the dose that saturates a face, whereas the calculation is for its best site. The 12 chances that H₂ or CH₄ reacts at a collision with a metal were 1.6 decades off, too high in 12, which passes (rev-vdW-DF2 was 1.0 decades off, too high in 10, and passes). The 43 full layers' densities were 27% off, which misses. On metals the outcome was right for 42 of 43 molecules that react on heating, and 18 of 27 that leave whole, which misses. Another 5 of its slowest cases hadn't ended. No rate was checked for a precursor of Mo, Ru or Hf, on a native oxide, or for any precursor on a layer.", "The layer is one packing in a small periodic cell, on an ideal slab, and a missing molecule repeats in every cell. A real layer has a range of gaps, and boundaries and dirt, and can spread aside to make room. A co-reactant can also change it, as by hydrolysing a silane's remaining ligands. So these numbers don't say whether a real film grows. No barrier in a layer has been checked against a measurement.", "Forty cases on layers were searched again, from another seed and with twice the effort. In r²SCAN+rVV10, 76 bound states moved by 0.06 eV on average (5% of the binding), and three were lower by 0.2 to 0.9 eV. 126 reactions' tops moved by 0.15 eV (13% of their mean distance from the gas's level): 12 were lower by 0.2 to 1.3 eV, and 14 higher by 0.2 to 1.0. So the fastest rate at 250 °C moved over a hundredfold on 17 of 75 faces. Both searches share their potentials and their rules for sites, and can miss the same path.", "Outside the rates, energies are electronic ones, extrapolated to no smearing, with no zero-point, thermal or entropy terms and no spin–orbit coupling. They hold for this slab and coverage, and the slab's size wasn't varied for this case.", "These are calculated steps on ideal slabs, and no forecast of whether or where a film grows, even where the methods agree. A rule that we built on such steps called 22 of 50 published cases of selective deposition rightly (44%), where always saying “no selectivity” gets 25."], "on_the_full_layer": {"the_layer_alone": {"room_above_the_roomiest_site_Å": 3.2, "work_function_eV": 3.72, "dipole_e_Å": 1.22}, "binding": {"value": {"quantity": "adsorption energy of the whole precursor, which is negative where it binds", "eV": {"r²SCAN+rVV10": -1.15, "optB88-vdW": -1.27, "rev-vdW-DF2": -0.94}, "agreement": "The slab's 3 methods with dispersion agree on the sign, and span 0.33 eV, or 29% of r²SCAN+rVV10's value."}, "held_by": "no bond or hydrogen bond, going by distances", "shortest_distances_Å": {"its H to the face's Ru": 2.47}, "height_of_its_Ta_above_the_undisturbed_layer's_highest_heavy_atom_Å": 3.5, "bader_charge_of_the_bound_molecule_e": 0.0}, "reactions": [{"sort": "scission of its Ta–NMe₂ bond", "equation": "Ta(NtBu)(NMe₂)₃ → Ta(NtBu)(NMe₂)₂* + NMe₂*"}, {"sort": "scission of one of its C–H bonds", "equation": "Ta(NtBu)(NMe₂)₃ → C₁₀H₂₆N₄Ta* + H*, by C–H scission", "outcome": "DFT converged a saddle, which in the learned potential leads from the whole precursor to the products. On the way in between the inhibitors, the potential found no hump that lay above both its own top of the reaction and a level 1.1 eV under the gas.", "values": [{"quantity": "energy of the saddle, from the layer and the gas apart", "eV": {"r²SCAN+rVV10": -0.41, "optB88-vdW": -0.38, "rev-vdW-DF2": -0.17}, "agreement": "The slab's 3 methods with dispersion agree on the sign, and span 0.24 eV, or 59% of r²SCAN+rVV10's value."}, {"quantity": "barrier, from the bound precursor to the saddle", "eV": {"r²SCAN+rVV10": 0.74, "optB88-vdW": 0.89, "rev-vdW-DF2": 0.77}, "agreement": "The slab's 3 methods with dispersion span 0.15 eV, or 20% of r²SCAN+rVV10's value."}, {"quantity": "that top less the same reaction's on the clean face, each from its own reactants apart, in its own cell and at its own best site, which needn't be the same one", "eV": {"r²SCAN+rVV10": 3.18, "optB88-vdW": 2.28, "rev-vdW-DF2": 2.61}, "agreement": "The slab's 3 methods with dispersion agree on the sign, and span 0.90 eV, or 28% of r²SCAN+rVV10's value."}, {"quantity": "reaction energy with all the products on the surface, from the layer and the gas apart", "eV": {"r²SCAN+rVV10": -1.14, "optB88-vdW": -0.87, "rev-vdW-DF2": -0.75}, "agreement": "The slab's 3 methods with dispersion agree on the sign, and span 0.39 eV, or 34% of r²SCAN+rVV10's value."}], "states": [{"state": "the reaction's top", "energy_eV": -0.41, "lengths_Å": {"C166–H171": 1.71, "H171–Ru97": 1.78, "C166–Ru97": 2.6}, "height_of_its_Ta_above_the_undisturbed_layer's_highest_heavy_atom_Å": 3.0, "bonded_neighbours_Å": {"Ru97": "H171 1.78, 9 Ru at 2.62 to 2.71", "C166": "H170 1.08, H172 1.09, N165 1.39", "H171": "Ru97 1.78, Ru77 2.01"}, "bader_charges_e": {"Ru97": 0.05, "C166": 0.36, "H171": -0.16}, "work_function_eV": 3.09, "dipole_e_Å": 1.77}, {"state": "the products on the surface", "energy_eV": -1.14, "lengths_Å": {"C166–H171": 4.19, "H171–Ru97": 3.32, "C166–Ru97": 2.3}, "height_of_its_Ta_above_the_undisturbed_layer's_highest_heavy_atom_Å": 2.8, "bonded_neighbours_Å": {"Ru97": "H172 1.79, C166 2.30, 9 Ru at 2.56 to 2.71", "C166": "H170 1.12, H172 1.20, N165 1.44, Ru76 2.25, Ru97 2.30", "H171": "Ru93 1.90, Ru98 1.90, Ru94 1.92"}, "bader_charges_e": {"Ru97": 0.08, "C166": 0.1, "H171": -0.31}, "work_function_eV": 3.3, "dipole_e_Å": 1.58}], "positions_Å": {"the reaction's top": "Ru77 2.67 12.46 12.29; Ru97 4.05 10.15 12.39; Ta140 4.62 12.25 17.49; C141 1.44 14.61 16.67; C142 1.75 13.63 17.80; C143 1.85 14.41 19.12; C144 0.65 12.57 17.91; N145 3.02 12.98 17.56; H146 0.49 15.12 16.87; H147 1.34 14.09 15.71; H148 2.23 15.36 16.59; H149 0.91 14.91 19.35; H150 2.64 15.16 19.06; H151 2.09 13.73 19.95; H152 0.86 11.89 18.74; H153 -0.32 13.04 18.08; H154 0.59 11.99 16.99; C155 3.77 10.74 20.08; N156 4.71 10.97 19.00; C157 5.86 10.09 19.11; H158 3.42 9.70 20.08; H159 4.24 10.93 21.06; H160 2.91 11.40 19.97; H161 6.56 10.24 18.28; H162 5.56 9.04 19.09; H163 6.42 10.27 20.04; C164 6.24 10.73 15.57; N165 4.88 11.18 15.75; C166 3.90 10.63 14.94; H167 6.53 10.84 14.49; H168 6.42 9.69 15.85; H169 6.93 11.36 16.14; H170 2.91 11.01 15.15; H171 4.00 11.54 13.49; H172 3.91 9.55 14.79; C173 5.71 15.14 17.71; N174 5.96 13.71 17.69; C175 7.33 13.42 18.04; H176 4.69 15.36 17.39; H177 5.86 15.56 18.71; H178 6.40 15.66 17.03; H179 7.51 12.34 18.10; H180 8.03 13.83 17.29; H181 7.60 13.84 19.01"}}, {"sort": "an attack at the inhibitor's own N–H", "equation": "[C₆H₅N]H* + Ta(NtBu)(NMe₂)₃ → [C₆H₅N]Ta(NtBu)(NMe₂)₂* + HNMe₂", "outcome": "DFT converged a saddle, which in the learned potential leads from the whole precursor to the products. On the way in between the inhibitors, the potential found no hump that lay above both its own top of the reaction and a level 1.1 eV under the gas.", "values": [{"quantity": "energy of the saddle, from the layer and the gas apart", "eV": {"r²SCAN+rVV10": -0.39, "optB88-vdW": -0.38, "rev-vdW-DF2": -0.11}, "agreement": "The slab's 3 methods with dispersion agree on the sign, and span 0.28 eV, or 72% of r²SCAN+rVV10's value."}, {"quantity": "barrier, from the bound precursor to the saddle", "eV": {"r²SCAN+rVV10": 0.76, "optB88-vdW": 0.89, "rev-vdW-DF2": 0.83}, "agreement": "The slab's 3 methods with dispersion span 0.13 eV, or 17% of r²SCAN+rVV10's value."}, {"quantity": "reaction energy with all the products on the surface, from the layer and the gas apart", "eV": {"r²SCAN+rVV10": -1.17, "optB88-vdW": -1.15, "rev-vdW-DF2": -0.86}, "agreement": "The slab's 3 methods with dispersion agree on the sign, and span 0.31 eV, or 26% of r²SCAN+rVV10's value."}, {"quantity": "reaction energy with its last product in the gas, from the layer and the gas apart", "eV": {"r²SCAN+rVV10": -0.93, "optB88-vdW": -0.91, "rev-vdW-DF2": -0.72}, "agreement": "The slab's 3 methods with dispersion agree on the sign, and span 0.21 eV, or 23% of r²SCAN+rVV10's value."}], "states": [{"state": "the reaction's top", "energy_eV": -0.39, "lengths_Å": {"H108–N156": 1.31, "Ta140–N101": 2.31, "N101–H108": 1.31, "Ta140–N156": 2.23}, "height_of_its_Ta_above_the_undisturbed_layer's_highest_heavy_atom_Å": 2.3, "bonded_neighbours_Å": {"N101": "H108 1.31, C102 1.37, Ru78 2.14, Ta140 2.31", "H108": "N156 1.31, N101 1.31", "Ta140": "N145 1.77, N165 1.99, N174 2.01, N156 2.23, N101 2.31, C164 2.72", "N156": "H108 1.31, C157 1.45, C155 1.46, Ta140 2.23"}, "bader_charges_e": {"N101": -1.29, "H108": 0.46, "Ta140": 2.54, "N156": -1.21}, "work_function_eV": 3.56, "dipole_e_Å": 1.37}, {"state": "the products on the surface", "energy_eV": -1.17, "lengths_Å": {"H108–N156": 1.03, "Ta140–N101": 2.13, "N101–H108": 2.51, "Ta140–N156": 2.34}, "height_of_its_Ta_above_the_undisturbed_layer's_highest_heavy_atom_Å": 2.0, "bonded_neighbours_Å": {"N101": "C102 1.37, Ru78 2.04, Ta140 2.13", "H108": "N156 1.03", "Ta140": "N145 1.77, N165 2.01, N174 2.05, N101 2.13, N156 2.34, C164 2.67", "N156": "H108 1.03, C157 1.47, C155 1.47, Ta140 2.34"}, "bader_charges_e": {"N101": -1.25, "H108": 0.36, "Ta140": 2.54, "N156": -1.11}, "work_function_eV": 3.49, "dipole_e_Å": 1.42}, {"state": "the surface without what leaves", "energy_eV": -0.93, "lengths_Å": {"Ta140–N101": 2.0}, "height_of_its_Ta_above_the_undisturbed_layer's_highest_heavy_atom_Å": 1.5, "bonded_neighbours_Å": {"N101": "C102 1.37, Ta140 2.00, Ru78 2.08", "Ta140": "N145 1.78, N101 2.00, N174 2.00, N165 2.01"}, "bader_charges_e": {"N101": -1.32, "Ta140": 2.48}, "work_function_eV": 3.59, "dipole_e_Å": 1.34}]}], "not_searched": ["The clean face's reaction Ta(NtBu)(NMe₂)₃ → Ta(NMe₂)₃* + NtBu* wasn't searched here."], "rates": {"celsius": [150, 250, 350], "gas_pressure_Pa": 10, "log10_collisions_with_a_site_per_second": [4.1, 4.1, 4.0], "the_whole_molecule": {"vibrations": "estimated", "entropy_of_adsorption_J_per_mol_K_at_250_C_and_1_bar": -228, "desorption": {"log10_prefactor_per_second_at_250_C": 19.8, "arrhenius_activation_energy_eV_at_250_C": {"r²SCAN+rVV10": 1.04, "rev-vdW-DF2": 0.83, "optB88-vdW": 1.15}, "log10_rate_constant_per_second": {"r²SCAN+rVV10": [7.4, 9.8, 11.4], "rev-vdW-DF2": [9.8, 11.8, 13.0], "optB88-vdW": [6.0, 8.7, 10.4], "spread": [3.8, 3.1, 2.6]}}, "log10_share_of_sites_taken_if_it_did_not_react": {"r²SCAN+rVV10": [-3.3, -5.7, -7.3], "rev-vdW-DF2": [-5.7, -7.7, -9.0], "optB88-vdW": [-1.9, -4.6, -6.4], "spread": [3.8, 3.1, 2.6]}}, "reactions": [{"equation": "Ta(NtBu)(NMe₂)₃ → Ta(NtBu)(NMe₂)₂* + NMe₂*"}, {"equation": "Ta(NtBu)(NMe₂)₃ → C₁₀H₂₆N₄Ta* + H*, by C–H scission", "note": "By r²SCAN+rVV10 at 150 °C its H could return within a second, so its rate holds only if that H is carried off.", "vibrations": "estimated", "over_its_transition_state_from_the_bound_molecule": {"log10_prefactor_per_second_at_250_C": 12.6, "arrhenius_activation_energy_eV_at_250_C": {"r²SCAN+rVV10": 0.53, "rev-vdW-DF2": 0.57, "optB88-vdW": 0.68}, "log10_rate_constant_per_second": {"r²SCAN+rVV10": [6.2, 7.4, 8.2], "rev-vdW-DF2": [5.8, 7.1, 8.0], "optB88-vdW": [4.4, 6.0, 7.0], "spread": [1.8, 1.4, 1.2]}}, "log10_reverse_rate_constant_per_second": {"r²SCAN+rVV10": [3.1, 5.0, 6.3], "rev-vdW-DF2": [4.8, 6.4, 7.5], "optB88-vdW": [5.8, 7.2, 8.2], "spread": [2.7, 2.2, 1.9]}, "log10_chance_that_a_colliding_molecule_reacts_before_it_leaves": {"r²SCAN+rVV10": [-1.2, -2.4, -3.1], "rev-vdW-DF2": [-4.0, -4.7, -5.1], "optB88-vdW": [-1.6, -2.7, -3.4], "spread": [2.8, 2.3, 2.0]}, "log10_rate_per_site_per_second_if_it_were_the_only_reaction": {"r²SCAN+rVV10": [2.9, 1.7, 0.9], "rev-vdW-DF2": [0.1, -0.6, -1.0], "optB88-vdW": [2.5, 1.4, 0.7], "spread": [2.8, 2.3, 1.9]}}, {"equation": "[C₆H₅N]H* + Ta(NtBu)(NMe₂)₃ → [C₆H₅N]Ta(NtBu)(NMe₂)₂* + HNMe₂, where the inhibitor's group is in square brackets", "vibrations": "estimated", "over_its_transition_state_from_the_bound_molecule": {"log10_prefactor_per_second_at_250_C": 11.8, "log10_rate_constant_per_second": {"r²SCAN+rVV10": [5.1, 6.4, 7.2], "rev-vdW-DF2": [4.3, 5.7, 6.7], "optB88-vdW": [3.6, 5.2, 6.3], "spread": [1.5, 1.2, 0.9]}}, "log10_rate_per_site_per_second_if_it_were_the_only_reaction": {"r²SCAN+rVV10": [1.8, 0.7, -0.1], "rev-vdW-DF2": [-1.5, -2.0, -2.3], "optB88-vdW": [1.7, 0.6, -0.1], "spread": [3.3, 2.7, 2.2]}}]}}, "on_the_layer_with_one_molecule_missing": {"the_layer_alone": {"room_above_the_roomiest_site_Å": 4.9, "work_function_eV": 4.07, "dipole_e_Å": 0.94}, "binding": {"value": {"quantity": "adsorption energy of the whole precursor, which is negative where it binds", "eV": {"r²SCAN+rVV10": -3.08, "optB88-vdW": -2.29, "rev-vdW-DF2": -2.26}, "agreement": "The slab's 3 methods with dispersion agree on the sign, and span 0.82 eV, or 27% of r²SCAN+rVV10's value."}, "held_by": "bonding of its Ta to the face's Ru and bonding of its N to the face's Ru", "shortest_distances_Å": {"its Ta to the face's Ru": 2.7}, "height_of_its_Ta_above_the_undisturbed_layer's_highest_heavy_atom_Å": 0.2, "bader_charge_of_the_bound_molecule_e": -0.13}, "reactions": [{"sort": "scission of its Ta–NMe₂ bond", "equation": "Ta(NtBu)(NMe₂)₃ → Ta(NtBu)(NMe₂)₂* + NMe₂*", "outcome": "DFT converged a saddle, which in the learned potential leads from the whole precursor to the products. On the way in between the inhibitors, the potential found no hump that lay above both its own top of the reaction and a level 1.1 eV under the gas.", "values": [{"quantity": "energy of the saddle, from the layer and the gas apart", "eV": {"r²SCAN+rVV10": -1.86, "optB88-vdW": -1.24, "rev-vdW-DF2": -1.19}, "agreement": "The slab's 3 methods with dispersion agree on the sign, and span 0.67 eV, or 36% of r²SCAN+rVV10's value."}, {"quantity": "barrier, from the bound precursor to the saddle", "eV": {"r²SCAN+rVV10": 1.22, "optB88-vdW": 1.06, "rev-vdW-DF2": 1.06}, "agreement": "The slab's 3 methods with dispersion span 0.16 eV, or 13% of r²SCAN+rVV10's value."}, {"quantity": "that top less the same reaction's on the clean face, each from its own reactants apart, in its own cell and at its own best site, which needn't be the same one", "eV": {"r²SCAN+rVV10": 1.78, "optB88-vdW": 1.7, "rev-vdW-DF2": 1.72}, "agreement": "The slab's 3 methods with dispersion agree on the sign, and span 0.08 eV, or 4% of r²SCAN+rVV10's value."}, {"quantity": "reaction energy with all the products on the surface, from the layer and the gas apart", "eV": {"r²SCAN+rVV10": -2.25, "optB88-vdW": -1.6, "rev-vdW-DF2": -1.56}, "agreement": "The slab's 3 methods with dispersion agree on the sign, and span 0.69 eV, or 31% of r²SCAN+rVV10's value."}], "states": [{"state": "the reaction's top", "energy_eV": -1.86, "lengths_Å": {"Ta127–N143": 2.61, "Ta127–Ru76": 2.65, "N143–Ru76": 2.19}, "height_of_its_Ta_above_the_undisturbed_layer's_highest_heavy_atom_Å": 0.2, "bonded_neighbours_Å": {"Ru76": "N143 2.19, 9 Ru at 2.58 to 2.81, Ta127 2.65", "Ta127": "N132 1.82, N152 2.06, N161 2.09, N143 2.61, Ru76 2.65, Ru81 2.83, Ru85 2.86", "N143": "C142 1.47, C144 1.48, Ru76 2.19, Ru97 2.45, Ta127 2.61"}, "bader_charges_e": {"Ru76": -0.09, "Ta127": 2.23, "N143": -1.11}, "work_function_eV": 3.29, "dipole_e_Å": 1.6}, {"state": "the products on the surface", "energy_eV": -2.25, "lengths_Å": {"Ta127–N143": 3.27, "Ta127–Ru76": 2.63, "N143–Ru76": 2.16}, "height_of_its_Ta_above_the_undisturbed_layer's_highest_heavy_atom_Å": 0.2, "bonded_neighbours_Å": {"Ru76": "N143 2.16, 9 Ru at 2.62 to 2.89, Ta127 2.63", "Ta127": "N132 1.81, N152 2.06, N161 2.07, Ru76 2.63, Ru85 2.76, Ru81 2.81", "N143": "C142 1.47, C144 1.47, Ru97 2.13, Ru76 2.16"}, "bader_charges_e": {"Ru76": -0.1, "Ta127": 2.12, "N143": -1.03}, "work_function_eV": 3.33, "dipole_e_Å": 1.56}], "positions_Å": {"the reaction's top": "Ru76 12.11 0.73 12.47; Ru81 10.72 3.17 12.44; Ru85 13.54 3.15 12.43; Ru96 13.50 -1.53 12.26; Ru97 10.84 -1.51 12.33; Ta127 12.11 2.17 14.70; C128 13.08 2.68 18.52; C129 12.22 1.57 17.89; C130 12.81 0.21 18.27; C131 10.80 1.69 18.46; N132 12.19 1.74 16.47; H133 14.12 2.59 18.18; H134 13.08 2.61 19.61; H135 12.71 3.66 18.23; H136 12.89 0.11 19.35; H137 13.80 0.09 17.83; H138 12.18 -0.60 17.90; H139 10.14 0.94 18.02; H140 10.80 1.55 19.55; H141 10.38 2.67 18.24; C142 12.94 -0.96 14.92; N143 11.73 -0.39 14.32; C144 10.57 -0.64 15.20; H145 13.63 -0.20 15.26; H146 12.70 -1.58 15.79; H147 13.52 -1.66 14.26; H148 10.67 -0.11 16.16; H149 10.47 -1.71 15.39; H150 9.65 -0.33 14.70; C151 10.37 4.52 15.32; N152 10.35 3.23 14.63; C153 9.12 2.55 15.03; H154 11.32 5.03 15.18; H155 10.18 4.39 16.39; H156 9.61 5.19 14.89; H157 9.10 1.53 14.66; H158 9.01 2.53 16.12; H159 8.23 3.05 14.61; C160 14.95 2.79 15.22; N161 13.78 3.42 14.62; C162 13.79 4.82 15.07; H163 15.86 3.02 14.64; H164 15.09 3.13 16.25; H165 14.83 1.71 15.24; H166 13.00 5.41 14.61; H167 13.72 4.87 16.17; H168 14.74 5.29 14.76"}}], "not_searched": ["No further reaction was searched, since in the learned potential the precursor reacts freely with the face itself."], "rates": {"celsius": [150, 250, 350], "gas_pressure_Pa": 10, "log10_collisions_with_a_site_per_second": [4.1, 4.1, 4.0], "the_whole_molecule": {"vibrations": "estimated", "entropy_of_adsorption_J_per_mol_K_at_250_C_and_1_bar": -338, "desorption": {"log10_prefactor_per_second_at_250_C": 25.5, "arrhenius_activation_energy_eV_at_250_C": {"r²SCAN+rVV10": 3.04, "rev-vdW-DF2": 2.22, "optB88-vdW": 2.26}, "log10_rate_constant_per_second": {"r²SCAN+rVV10": [-10.8, -3.8, 0.9], "rev-vdW-DF2": [-1.0, 4.1, 7.5], "optB88-vdW": [-1.4, 3.8, 7.3], "spread": [9.8, 7.9, 6.6]}}, "log10_share_of_sites_taken_if_it_did_not_react": {"r²SCAN+rVV10": [0.0, 0.0, 0.0], "rev-vdW-DF2": [0.0, -0.3, -3.5], "optB88-vdW": [0.0, -0.2, -3.2], "spread": [0.0, 0.3, 3.5]}}, "reactions": [{"equation": "Ta(NtBu)(NMe₂)₃ → Ta(NtBu)(NMe₂)₂* + NMe₂*", "note": "By r²SCAN+rVV10 at 150 °C its product mostly falls back, so its rate rests on the assumed further step, and would be higher if that is quicker, as when its parts move apart on the metal or one of them desorbs.", "vibrations": "estimated", "over_its_transition_state_from_the_bound_molecule": {"log10_prefactor_per_second_at_250_C": 14.4, "arrhenius_activation_energy_eV_at_250_C": {"r²SCAN+rVV10": 1.26, "rev-vdW-DF2": 1.11, "optB88-vdW": 1.1}, "log10_rate_constant_per_second": {"r²SCAN+rVV10": [-0.6, 2.3, 4.2], "rev-vdW-DF2": [1.2, 3.7, 5.5], "optB88-vdW": [1.3, 3.8, 5.5], "spread": [1.9, 1.5, 1.3]}}, "log10_reverse_rate_constant_per_second": {"r²SCAN+rVV10": [7.4, 8.4, 9.1], "rev-vdW-DF2": [7.6, 8.6, 9.3], "optB88-vdW": [7.6, 8.6, 9.3], "spread": [0.2, 0.2, 0.2]}, "log10_rate_of_first_reaching_its_product_per_site_per_second": {"r²SCAN+rVV10": [-0.6, 2.2, 3.8], "rev-vdW-DF2": [1.2, 3.3, 1.9], "optB88-vdW": [1.3, 3.5, 2.3], "spread": [1.9, 1.3, 1.9]}, "log10_rate_per_site_per_second": {"r²SCAN+rVV10": [-8.0, -6.2, -4.9], "rev-vdW-DF2": [-6.3, -5.2, -7.3], "optB88-vdW": [-6.3, -4.9, -7.0], "spread": [1.7, 1.3, 2.4]}}]}}, "run_times": ["annealing of the layer with the learned potential PET-MAD and D3(BJ), 2 runs (126 to 139 atoms): 431 to 497 s each on 16 vCPUs (AMD EPYC).", "search for the precursor's poses on the layer with the learned potential PET-MAD and D3(BJ), 2 runs (168 to 181 atoms): 1,078 to 1,153 s each on 16 vCPUs (AMD EPYC).", "search for the precursor's reaction in the layer with the learned potential PET-MAD and D3(BJ), 4 runs (168 to 181 atoms): 3,101 to 4,604 s each on 16 vCPUs (AMD EPYC).", "r²SCAN+rVV10 relaxation of a molecule in the DFT code, with the learned potential PET-MAD choosing the steps (42 atoms): 210 s on 16 vCPUs (AMD EPYC).", "r²SCAN+rVV10 single point of a molecule in the DFT code, with a search for lower electronic states (42 atoms): 53 s on 16 vCPUs (AMD EPYC).", "r²SCAN+rVV10 relaxation, with the learned potential PET-MAD choosing the steps, 14 runs (126 to 181 atoms): 83 to 2,627 s each on 16 vCPUs (AMD EPYC, Intel Xeon).", "anneals by molecular dynamics, and relaxations with a learned potential, and not DFT, 9 runs (168 to 181 atoms): 150 to 199 s each on one shared H100.", "r²SCAN+rVV10 single point, with a search for lower electronic states, 13 runs (126 to 181 atoms): 1,582 to 9,537 s each on 16 vCPUs (AMD EPYC, Intel Xeon).", "r²SCAN+rVV10 held relaxation, with the learned potential PET-MAD choosing the steps (181 atoms): 1,610 s on 16 vCPUs (Intel Xeon).", "r²SCAN+rVV10 search for a saddle in the DFT code, with the learned potential PET-MAD choosing the steps, 4 runs (168 to 181 atoms): 1,373 to 2,923 s each on 16 vCPUs (Intel Xeon).", "r²SCAN+rVV10 relaxation of a molecule in the DFT code, with the learned potential PET-MAD choosing the steps (10 atoms): 28 s on 8 vCPUs (AMD EPYC).", "r²SCAN+rVV10 single point of a molecule in the DFT code, with a search for lower electronic states (10 atoms): 24 s on 8 vCPUs (AMD EPYC).", "rev-vdW-DF2 single point, with a search for lower electronic states, 13 runs (126 to 181 atoms): 1,008 to 6,577 s each on 16 vCPUs (AMD EPYC, Intel Xeon).", "optB88-vdW single point, with a search for lower electronic states, 13 runs (126 to 181 atoms): 780 to 4,245 s each on 16 vCPUs (AMD EPYC, Intel Xeon).", "rev-vdW-DF2 single point of a molecule in the DFT code, with a search for lower electronic states (42 atoms): 107 s on 16 vCPUs (Intel Xeon).", "optB88-vdW single point of a molecule in the DFT code, with a search for lower electronic states (42 atoms): 33 s on 16 vCPUs (AMD EPYC).", "rev-vdW-DF2 single point of a molecule in the DFT code, with a search for lower electronic states (10 atoms): 25 s on 8 vCPUs (Intel Xeon).", "optB88-vdW single point of a molecule in the DFT code, with a search for lower electronic states (10 atoms): 25 s on 8 vCPUs (Intel Xeon)."]}